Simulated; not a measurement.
{"material": "P6₃/mmc Ti₂GaN(0001) on P6₃/mmc Ti₂AlN(0001)", "family": "joints between two conductors", "design": {"substrate": "Ti2AlN", "film": "Ti2GaN", "fit": 1}, "method": "One abrupt interface between two stoichiometric slabs in vacuum, at 0 K, with the film strained to the substrate. Each crystal was relaxed beforehand in r²SCAN+rVV10 in VASP. The learned potential PET-MAD ranked its faces and endings, and with D3 chose the arrangement, and but for a ferromagnet set the film's thinning and inner displacements and each slab's far face, which DFT holds as they are. r²SCAN+rVV10 in our DFT code (PAW, 480 eV, dipole correction) relaxed up to 6 Å on each side of the interface, and the same atoms of each slab alone, for up to three pairs of endings. The values are those of the pair with the highest work of separation less what its two cuts cost in the potential.", "check_against_measurements": {"summary": "The works were compared with published values for 30 pairs. The 6 pairs of solid elements, whose values rest on estimated surface energies, were 0.27 J/m² off (root mean square), but the 24 of a metal on a carbide, nitride or boride, mostly measured as liquid drops and then raised by 28% (the median by which the solid metals' calculated surface energies exceed their liquids' measured surface tensions), were 1.3 J/m² too high on average, and their differences hardly beat predicting none (1.15 against 1.26 J/m²). The work functions of 41 faces, nearly all of elements, were 0.31 eV off, and 0.11 eV too low on average. Works between other compounds, and the distance, are unchecked. About a fifth of the library was added after this comparison: most of its magnets, ordered alloys and semimetals, every crystal of over 24 atoms, and those with Pr, Nd or a noble gas.", "properties": {"work of separation": {"bar": "missed, with an error in a change of 1.18 J/m², against a bar of 0.45 and 1.44 for predicting no change", "least_change_taken_as_resolved": "1.45 J/m²"}, "contact potential": {"bar": "missed, with an error in a change of 0.41 eV, against a bar of 0.30 and 0.82 for predicting no change", "least_change_taken_as_resolved": "0.45 eV"}}}, "known_limit": "Where a line on other endings gives only their values, their warnings weren't printed. Such an ending may have a field, charge in its bands, next to no gap or rearranged atoms, as about half of those in a test of junctions did.", "warnings": ["Nothing tests whether the two crystals would react, or whether this interface could be grown. Other faces, endings or oxygen contents can give very different values."], "substrate": {"formula": "Ti2AlN", "space_group": "P6_3/mmc", "lattice_lengths_A": [2.975, 2.975, 13.605], "face": "(0001)", "cells_in_the_ending": 1, "outer_planes_before_relaxing": "Ti, N at 1.2 Å, Ti at 2.3 Å", "bare_work_function_eV": 4.87}, "film": {"formula": "Ti2GaN", "space_group": "P6_3/mmc", "lattice_lengths_A": [2.993, 2.993, 13.243], "face": "(0001)", "cells_in_the_ending": 1, "outer_planes_before_relaxing": "Ga, Ti at 2.2 Å", "bare_work_function_eV": 4.21}, "fit": "1 cell of Ti₂GaN(0001) on 1 of Ti₂AlN(0001), with [1-210] along [11-20], in 7.7 Å² and 16 atoms; the film is strained by −0.6% and −0.6% in the plane and +0.5% along its normal", "values": {"work_of_separation_J_per_m2": 5.41, "shortest_distance_across_A": 2.75, "contact_potential_eV": -0.66}, "standard_errors": {"work_of_separation_J_per_m2": 0.05, "contact_potential_eV": 0.32, "shortest_distance_across_A": 0.1}, "definitions": {"work_of_separation_J_per_m2": "The energy to part the interface into two relaxed slabs, with the film still strained.", "shortest_distance_across_A": "The shortest distance between an atom of the substrate and one of the film.", "contact_potential_eV": "The film's work function less the substrate's, on the bare faces that join.", "standard_errors": "Rough allowances for tied endings, a field in a slab or charge in r²SCAN's bands. They aren't statistical, and leave out the method's own error."}, "search": ["the learned potential PET-MAD, with D3's dispersion, relaxed 64 placings of 4 pairs of endings, and has a work of separation of 5.78 J/m² for this one", "Ti₂AlN ends, before relaxing and in one cell of its face, in Ti, N at 1.2 Å, Ti at 2.3 Å", "Ti₂GaN ends, before relaxing and in one cell of its face, in Ga, Ti at 2.2 Å"], "other_endings": ["in the same DFT with Ti₂GaN ending in Ti, N at 1.2 Å, Ti at 2.3 Å, which ranks 0.08 J/m² behind: contact potential −0.02 eV and work of separation 5.32 J/m²", "in the same DFT with Ti₂AlN ending in Al, Ti at 2.2 Å and Ti₂GaN ending in Ti, N at 1.2 Å, Ti at 2.3 Å, which ranks 0.33 J/m² behind: contact potential +0.81 eV and work of separation 5.09 J/m²", "another pair of endings ties with the first, in this ranking or in the potential's alone, so its values could have come first"], "bonding": "shortest distance across 2.75 Å (Ga–Ti, the film's atom first); contacts within 1.17 times their covalent radii and 0.7 Å of both atoms' shortest: Ga–Ti 39.1 per nm² at 2.75 Å", "structure": {"cell_A": [[2.975, 0.0, 0.0], [-1.488, 2.577, 0.0], [0.0, 0.0, 38.4]], "symbols": "Al Ti N Ti Al Ti N Ti Ti N Ti Ga Ti N Ti Ga", "substrate_atoms": 8, "positions_from_the_learned_potential_A": [[0.0, 1.71, 6.97], [1.49, 0.86, 9.2], [2.97, 0.0, 10.37], [-0.0, 1.72, 11.53], [1.49, 0.86, 13.73], [-0.0, 1.71, 15.95], [1.49, 2.57, 17.1], [1.48, 0.86, 18.26], [1.49, 0.85, 31.43], [1.48, 2.57, 30.28], [-0.0, 1.71, 29.12], [1.48, 0.85, 26.99], [-0.01, 1.71, 24.85], [1.48, 2.57, 23.69], [1.48, 0.85, 22.53], [-0.0, 1.72, 20.39]], "relaxed_positions_A": [[0.0, 1.71, 6.97], [1.49, 0.86, 9.2], [2.97, 0.0, 10.37], [-0.0, 1.72, 11.53], [1.49, 0.86, 13.73], [-0.0, 1.72, 15.96], [1.48, 2.58, 17.12], [1.48, 0.86, 18.27], [1.49, 0.85, 31.49], [1.48, 2.57, 30.34], [-0.0, 1.72, 29.18], [1.48, 0.86, 27.04], [-0.0, 1.71, 24.89], [1.48, 2.58, 23.73], [1.48, 0.86, 22.57], [-0.01, 1.72, 20.42]], "largest_force_eV_per_A": 0.022}, "run_times": ["structure search with the learned potential PET-MAD and D3 (16 atoms): 63 s on 16 vCPUs (Intel Xeon).", "r²SCAN+rVV10 relaxation of a slab in our DFT code, 7 runs (8 to 16 atoms): 17 to 68 s each on 16 vCPUs (AMD EPYC, Intel Xeon).", "r²SCAN+rVV10 single point of a slab in our DFT code, 7 runs (8 to 16 atoms): 7 to 41 s each on 16 vCPUs (AMD EPYC, Intel Xeon)."]}